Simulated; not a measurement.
{"formula": "NbTe3", "space_group": "P2_1/m", "property": "optical response and colour of a metal", "method": {"name": "r²SCAN+rVV10", "program": "dft", "known_error": "In our tests on 21 metals, its reflectance near 633 nm missed the measured one by 4 percentage points in the median, but by 19 to 28 in copper, TiN and AuAl₂, and in an earlier test by 38 in VN."}, "notes": ["The spectrum is that of independent particles, without local fields or spin–orbit coupling. The free electrons' damping isn't calculated, but taken as 0.1 eV. The transitions between bands are smeared by 0.1 eV, and their lifetimes, which would smooth peaks and dips, are left out.", "A reflectance is a flat surface's at normal incidence, and the colour is that of its mirror reflection in daylight. They and ε are means over polarisations. The film is free-standing and has that mean ε, and the sunlight is AM1.5G. The sphere is far smaller than the wavelength, and a value for a range is a mean over photon energy. The dip is the lowest clear local minimum from 390 to 750 nm, and its place is only rough.", "Local fields would change ε most for light polarised perpendicular to its layers.", "The lowest plasmon is taken as the first energy at which ε₁ rises through zero with an ε₂ under 2, or under 5 if that zero is sharp. The strongest peak of energy loss can lie far higher. Over 8 eV ε₁ often grazes zero, so the plasmon can be many eV wide, and another zero could have counted. Its energy hasn't been tested against measurement."], "structure": {"cell": {"a": 5.911, "b": 3.708, "c": 10.08, "beta": 97.9}, "sites": [["Nb", "2e", 0.2087, 0.25, 0.3311], ["Te", "2e", 0.072, 0.25, 0.8322], ["Te", "2e", 0.5876, 0.25, 0.8332], ["Te", "2e", 0.7392, 0.25, 0.4522]], "relaxed_in": "r²SCAN+rVV10", "starting_structure": "a calculated one from the Alexandria database"}, "values": {"unscreened_plasma_energy_of_free_electrons_eV": 3.92, "least_unscreened_plasma_energy_over_polarisations_eV": 1.06, "polarisation_of_plasmon_and_onset": "in the direction in which the crystal conducts best", "lowest_plasmon_eV": 18.04, "interband_onset_eV": null, "reflectance_percent": {"450 nm": 47, "550 nm": 41, "633 nm": 41, "650 nm": 41}, "permittivity_at_633_nm": {"ε1": 9.0, "ε2": 11}, "dip_in_reflectance": {"wavelength_nm": 700, "reflectance_percent": 39}, "interband_ε2": {"0.5 eV": 30, "0.75 eV": 17, "1 eV": 11, "1.25 eV": 9.4, "1.5 eV": 9.6, "2 eV": 10, "3 eV": 19, "5 eV": 8.7}, "colour_CIELAB": {"L*": 70, "a*": 1, "b*": -6, "C*": 6}, "sunlight_absorbed_by_an_opaque_piece_percent": 54, "daylight_through_a_10_nm_film_percent": 33, "width_of_hyperbolic_range_eV": 0.26, "absorption_of_a_small_sphere_in_water_um2_per_um3": {"400 to 700 nm": 8.9, "700 to 1350 nm": 5.9}, "mean_interband_ε2_from_800_to_2500_nm": 14}, "ground_state": {"method": "r²SCAN+rVV10", "program": "dft", "energy_above_hull_meV_per_atom": 57, "magnetic_order": "none"}, "notes_on_the_results": {"notes": ["The free electrons' plasma energy is 3.92 eV (6.1 along a, 2.8 along b and 1.1 perpendicular to the ab plane). The plasmon is given for light polarised in the direction in which the crystal conducts best. That polarisation's ε₁ first rises through zero at 1.76 eV, but with an ε₂ of 14 that is too damped to count as a plasmon. The lowest zero that is sharp, or has little loss, is the plasmon at 18.04 eV.", "Up to 8 eV, the mean ε₂ of the transitions between bands has a local peak of 19 at 3.0 eV. For light polarised in the direction in which the crystal conducts best, the ε₂ of the transitions between bands is already over 1 at 0.3 eV, the lowest energy that is looked at, so no onset is given. A clear window, in which it stays under 1 just above the plasmon, is looked for only where the plasmon lies under 5 eV.", "At 633 nm, by axis, ε is 0.77 + 15i along a, 13 + 7.6i along b and 13 + 8.9i perpendicular to the ab plane. Depending on the polarisation, the reflectance runs from 36 to 48%, a contrast of 12 points.", "Between 0.5 and 5 eV, a small sphere of it in water absorbs with its most prominent peak at 0.96 eV, where its cross-section for each volume is 7.0 μm² per μm³ and ε is −1.5 + 5.9i for the polarisation that absorbs most. By 5 eV that cross-section has risen further, to 57. The sphere's plasmon needs ε₁ near −3.5 and a small ε₂.", "From 0.92 eV to 1.18 eV the crystal is hyperbolic: ε₁ is negative for one polarisation and positive for another, and in both larger in size than ε₂. The loss matters least at 1.01 eV, where ε is −30 + 24i along a and 10 + 8.2i perpendicular to the ab plane. Its lower end is set by the positive ε₁, and just beyond it ε is 8.8 + 8.9i perpendicular to the ab plane. Its upper end is set by the negative ε₁, and just beyond it ε is −17 + 18i along a.", "The remaining notes are on the crystal's structure and ground state.", "Another structure of this formula, one built by analogy with a form of NbSe₃, in space group P2_1/m too but with its atoms arranged differently, lies 42 meV per atom below the crystal."]}, "run_times": {"this_property": ["r²SCAN+rVV10 single point with independent-particle optics (8 atoms, 288 k-points, 144-point k-mesh for the optics, 135 bands, k·p interpolation between the k-points): 42 s on 16 vCPUs (AMD EPYC)."]}}